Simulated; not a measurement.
{"formula": "C8H18Br4Si2", "space_group": "P-1", "property": "spin–orbit splittings at the band edges", "method": {"name": "r²SCAN with spin–orbit coupling", "program": "dft", "known_error": "In our tests on 11 semiconductors with no atom heavier than tellurium, r²SCAN's split-off energies were typically 5% under the measured ones (in Carrier and Wei, arXiv:cond-mat/0403409), while its gaps are usually too narrow, and its spin splittings have had only one test against measurement (Sakano et al., arXiv:1205.3005)."}, "notes": ["The bands, and so the gap, were made self-consistent with spin–orbit coupling, with no atom moved.", "The crystal has an inversion, which with time reversal keeps every level twofold, so no band's spins are split.", "Coordinates of k are in the reciprocal axes of the conventional cell.", "The remaining notes are on the crystal's structure and ground state.", "In a crystal of molecules, the gap in r²SCAN+rVV10 was typically 35 to 45% narrower than by G₀W₀ in our tests."], "values": {"r²SCAN_gap_without_the_coupling_eV": 4.25, "r²SCAN_gap_with_the_coupling_eV": 4.24, "valence_top_at": "near k = (0.33, −0.58, 0.17)", "conduction_bottom_at": "near k = (0.04, −0.08, 0.46)", "valence_spin_splitting_meV": 0, "valence_spin_splitting_coefficient_α_eV_Å": 0, "conduction_spin_splitting_meV": 0, "conduction_spin_splitting_coefficient_α_eV_Å": 0}, "structure": {"cell": {"a": 7.013, "b": 7.527, "c": 8.798, "alpha": 96.86, "beta": 108.42, "gamma": 113.79}, "sites": [["Si", "2i", 0.0183, 0.0277, 0.1399], ["C", "2i", 0.0667, 0.2805, 0.2573], ["C", "2i", 0.0763, 0.2718, 0.4326], ["C", "2i", 0.1276, 0.6759, 0.8349], ["C", "2i", 0.293, 0.4477, 0.2708], ["H", "2i", 0.0862, 0.8375, 0.5706], ["H", "2i", 0.1179, 0.4215, 0.504], ["H", "2i", 0.0973, 0.5302, 0.7642], ["H", "2i", 0.1379, 0.6652, 0.9597], ["H", "2i", 0.2076, 0.234, 0.5009], ["H", "2i", 0.2867, 0.4667, 0.1486], ["H", "2i", 0.2926, 0.7914, 0.8472], ["H", "2i", 0.3274, 0.5913, 0.3482], ["H", "2i", 0.4359, 0.4186, 0.3287], ["Br", "2i", 0.2996, 0.2176, 0.8641], ["Br", "2i", 0.3111, 0.9772, 0.2817]], "relaxed_in": "r²SCAN+rVV10", "starting_structure": "a measured one from the Crystallography Open Database"}, "ground_state": {"method": "r²SCAN+rVV10", "program": "dft", "energy_above_hull_meV_per_atom": 43, "magnetic_order": "none"}, "notes_on_the_results": {"notes": ["Without the coupling, neither edge is a threefold level that lies clear of the other bands, so no split-off energy is given."]}, "run_times": {"this_property": ["r²SCAN single point, 2 runs (32 atoms): 5 s (36 k-points) and 7 s (112 k-points) on 16 vCPUs (AMD EPYC).", "r²SCAN single point with band energies, 4 runs (32 atoms, 36 k-points): from 7 s to 25 s (both of those: bands at 45 k-points) on 16 vCPUs, summing to 52 s.", "r²SCAN+SOC single point with band energies (32 atoms, 36 k-points, with a search for the band edges over many further k-points): 13 s on 16 vCPUs (AMD EPYC).", "Together these used 21 vCPU-minutes."]}}